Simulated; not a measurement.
{"formula": "As2SeS2", "space_group": "P2_1/c", "property": "point defect", "of": {"defect": "Se on S's site", "site": ["S", "4e", 0.0603, 0.7044, 0.5987]}, "method": {"name": "HSE06 supercell at one k-point, with the atoms held where r²SCAN+rVV10 left them after a search in PBEsol, and corrected for its size", "program": "VASP 6.6.1, with our DFT code for the band gap and the permittivities, and pydefect 0.10.1 for the correction"}, "notes": ["Charges from +2 to −2 were calculated, in a supercell of 60 atoms whose images lie 9.5 Å apart. There, at one mean-value k-point, away from Γ, VASP relaxed 16 defect structures with PBEsol, and then, with r²SCAN+rVV10, the best at each charge that the defect held. A relaxation stops, often at its first step in the second functional, once it is predicted to gain under 4 meV more in the first or 8 meV in the second, and that gain is counted. One that runs out of steps may have up to 50 meV left. The size correction (after Kumagai and Oba) uses a static permittivity of 7.8 to 15.4 by axis. Of two sites it is on the one that is lowest at a charge of 0, by 0.02 eV in PBEsol. Its other charges were started only there, and on another site its levels may differ.", "VASP then ran HSE06 on one of the defect's structures and on the perfect cell, with the atoms held. Those are the states that were stable in r²SCAN or might become so, and the hybrid hasn't tested any other charge. The valence-band top is the perfect cell's highest level, moved by r²SCAN's step from its k-point to the true top, and the gap of 1.8 eV is HSE06's by our DFT code.", "An electron that might trap itself beside it wasn't sought. Only the nearest neighbours are listed, so longer bonds may be left out.", "The remaining notes are on the crystal's structure and ground state.", "The gap in r²SCAN+rVV10 is typically 20 to 30% too narrow, by our tests."], "caution": "The crystal's structure or ground state is in some doubt; see the notes after the results.", "structure": {"cell": {"a": 4.483, "b": 9.459, "c": 11.922, "beta": 107.48}, "sites": [["As", "4e", 0.053, 0.1288, 0.2786], ["As", "4e", 0.288, 0.673, 0.9832], ["Se", "4e", 0.1803, 0.0825, 0.6633], ["S", "4e", 0.0603, 0.7044, 0.5987], ["S", "4e", 0.3688, 0.6313, 0.3831]], "relaxed_in": "r²SCAN+rVV10", "starting_structure": "a calculated one from the Materials Project"}, "values": {"host_band_gap_eV": 1.79, "stable_charges": [0], "transition_levels": []}, "ground_state": {"method": "r²SCAN+rVV10", "program": "our DFT code", "energy_above_hull_meV_per_atom": 20, "magnetic_order": "none"}, "notes_on_the_results": {"notes": ["The defect is neutral at every Fermi level, with no level found in the gap. No positive state was found to be stable in the gap. No negative state was found to be stable in the gap.", "Counting from the valence-band top, the study from r²SCAN+rVV10's energies, in the same gap, has no level in the gap.", "At a charge of 0, it has 2 As at 2.40 to 2.45 Å, where S had 2 As at 2.26 to 2.31 Å.", "The remaining notes are on the crystal's structure and ground state.", "The crystal's relaxation moved far from the starting structure.", "The crystal lies 20 meV per atom above another structure of this formula, one from our own calculations in space group P2_1/c too but with its atoms arranged differently."], "on_the_method": {"known_error": "This sort of defect wasn't checked systematically, but donors' levels deeper than 0.1 eV were 0.3 eV from measured ones on average, and anion vacancies' 0.5 eV."}}, "run_times": {"this_property": ["Our DFT code, r²SCAN single point (20 atoms, 20 k-points): 13 s on 4 vCPUs (AMD EPYC).", "Our DFT code, r²SCAN single point (20 atoms, 84 k-points): 14 s on 16 vCPUs (AMD EPYC).", "Our DFT code, r²SCAN single point with band energies, 2 runs (20 atoms, 20 k-points): 9 s (bands at 19 k-points) and 15 s (bands at 63 k-points) on 16 vCPUs (AMD EPYC).", "Our DFT code, HSE06 single point with band energies (20 atoms, 45 k-points, bands at 2 k-points): 3.9 min on 32 vCPUs (AMD EPYC).", "Our DFT code, r²SCAN single point with band energies (20 atoms, 48 k-points, bands at 4 k-points): 9 s on 16 vCPUs (AMD EPYC).", "Our DFT code, r²SCAN DFPT Γ-point phonons, permittivity and Born charges with their ground state (20 atoms, 48 k-points, further k-points of its own for the field's response): 2.5 min on 16 vCPUs (AMD EPYC).", "pydefect, finite-size charge corrections, 12 runs: 2 to 3 s each on 4 vCPUs (AMD EPYC), summing to 33 s.", "Its runs, timed or not, include those on the perfect crystal, and the semilocal search for the defect's structures."]}}